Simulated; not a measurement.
{"material": "amorphous Zr₈₅Ta₉Si₆ oxide", "nominal_atomic_percent": {"O": 67.16, "Si": 1.97, "Ta": 2.96, "Zr": 27.91}, "how_its_cells_were_made": "The learned potential PET-MAD-S 1.6 cooled 6 melts of about 99 atoms (starting temperature 3800 to 4300 K) at 83 to 95 K/ps, with its pressure corrected to DFT's, to 45% of their starting temperature, and then to 300 K in a few ps. VASP, in r²SCAN+rVV10 without spin, then relaxed each glass's atoms and volume at 0 K. Springs kept the hot anions from pairing. So fast a quench leaves more disorder than a real glass has, and the composition may really crystallise or unmix.", "cell": "Number 2 of 6. One cell's values scatter about the glass's.", "atoms_in_the_cell": {"O": 68, "Si": 2, "Ta": 4, "Zr": 27}, "structure": {"method": "A learned potential's quench, last relaxed in r²SCAN+rVV10 by our DFT code.", "cubic_cell_side_angstrom": 10.921, "positions_angstrom": {"O": [[6.21, 2.02, 5.78], [9.67, 10.53, 1.45], [3.45, 5.26, 2.26], [7.11, 8.78, 10.06], [2.62, 3.98, 10.92], [3.33, 7.47, 0.28], [4.17, 1.89, 1.29], [2.67, 1.63, 9.01], [7.25, 6.39, 8.75], [7.42, 0.68, 2.74], [3.83, 8.77, 7.26], [0.0, 2.97, 5.78], [8.87, 7.92, 1.61], [5.96, 4.72, 6.89], [3.82, 8.2, 4.44], [0.25, 5.98, 1.27], [1.59, 6.27, 9.74], [7.83, 1.41, 7.86], [8.5, 0.97, 5.2], [7.02, 9.68, 5.05], [6.32, 9.99, 7.6], [4.21, 0.2, 6.46], [4.35, 10.76, 4.0], [5.27, 1.24, 9.01], [1.48, 0.07, 7.24], [7.19, 7.08, 3.89], [1.79, 0.35, 3.11], [5.85, 7.4, 6.24], [9.74, 6.52, 8.67], [5.6, 3.92, 0.9], [9.53, 5.89, 3.42], [2.0, 9.69, 9.33], [9.82, 9.1, 3.82], [0.5, 5.8, 6.01], [10.78, 1.24, 8.84], [8.32, 3.14, 2.57], [8.05, 3.85, 5.0], [8.58, 5.84, 6.33], [2.24, 1.96, 5.79], [8.1, 8.23, 7.34], [3.51, 5.71, 5.88], [8.82, 10.29, 8.73], [7.6, 3.73, 9.04], [10.35, 8.65, 10.16], [4.36, 6.47, 8.54], [3.81, 9.83, 1.55], [1.6, 9.26, 5.17], [8.06, 1.33, 10.53], [5.57, 2.12, 3.44], [1.47, 7.06, 3.69], [0.1, 0.42, 4.89], [4.6, 9.18, 9.51], [4.25, 2.95, 6.95], [6.12, 9.17, 2.27], [5.58, 4.63, 3.85], [5.91, 10.75, 0.32], [2.22, 4.25, 7.87], [1.57, 7.45, 7.52], [5.0, 3.97, 9.22], [9.86, 3.03, 0.33], [10.32, 9.71, 6.78], [0.17, 3.95, 3.36], [8.45, 5.49, 0.33], [10.63, 3.76, 8.3], [5.96, 6.75, 0.21], [0.95, 9.1, 2.14], [10.5, 1.55, 2.73], [3.11, 2.88, 3.62]], "Si": [[0.7, 10.32, 5.98], [8.48, 6.71, 7.67]], "Ta": [[10.85, 10.56, 2.94], [4.53, 3.78, 2.54], [7.45, 2.16, 4.27], [4.07, 4.86, 7.43]], "Zr": [[0.6, 5.65, 8.1], [5.21, 8.61, 0.51], [5.32, 0.38, 2.16], [5.02, 9.35, 5.6], [2.2, 7.22, 5.54], [6.24, 2.73, 7.76], [9.64, 4.53, 1.74], [2.81, 7.85, 9.14], [8.86, 1.44, 1.44], [10.05, 4.65, 5.06], [1.22, 2.36, 7.57], [5.95, 7.98, 8.18], [2.77, 9.45, 3.16], [9.24, 2.58, 9.28], [8.75, 7.61, 10.58], [8.21, 10.38, 6.69], [10.69, 7.4, 2.72], [3.9, 2.63, 10.34], [6.56, 5.03, 10.43], [2.24, 5.79, 0.73], [1.09, 2.28, 4.08], [7.75, 8.8, 3.28], [4.19, 1.8, 5.18], [6.95, 10.86, 9.52], [3.57, 10.77, 8.31], [10.84, 10.08, 8.83], [6.68, 5.7, 5.19]]}}, "density": {"method": "The volume that VASP's r²SCAN+rVV10 gave after the learned potential's quench.", "known_error": "It was 4% from the measured density (root mean square) in 45 oxide glasses and dense films.", "g_per_cm3": 5.52}, "thermal_conductivity": {"method": "Calculated by the harmonic theory of Allen and Feldman, in r²SCAN+rVV10 without spin, by our plane-wave PAW DFT code. That relaxed the cell's atoms again at its volume, to 0.003 eV/Å, and found its force constants by perturbation theory, at 500 eV and Γ. They were interpolated to 4×4×4 wavevectors, with the long-ranged forces of the Born charges. A mode's diffusivity sums its couplings to the others by the heat flux, and we gave that sum's delta function a Gaussian's standard deviation of 1.1 meV, which is four spacings of the lower half of the modes. The modes have Bose–Einstein statistics, and the structure is frozen at every temperature. Anharmonicity, the long free paths of sound waves, any electrons' heat and a film's interfaces are left out.", "known_error": "It usually reads low, and it failed its check on films. For about 55 bulk oxide glasses at room temperature, it gave a median 0.8 of the measured value, and 0.65 to 1.1 for eight in ten. About a quarter of those were measured as diffusivities, which we multiplied by our own heat capacities. For 19 oxide and nitride films the median was 0.8 too, but that range was 0.5 to 1.6, and it predicted the changes between one laboratory's films no better than assuming none. In–Zn and In–Ga–Zn oxides read 0.45 to 0.75, and no oxide of Hf or Zr could be checked. Other temperatures are nearly unchecked, and the cold values can be much lower still, as Si₃N₄'s was at 100 K.", "at_300_k_w_per_m_k": 0.923, "along_x_y_and_z_at_300_k_w_per_m_k": [0.92, 0.975, 0.875], "by_temperature_w_per_m_k": {"100 K": 0.44, "150 K": 0.628, "200 K": 0.763, "250 K": 0.857, "300 K": 0.923, "400 K": 1.01, "500 K": 1.05, "600 K": 1.08}}, "dielectric_response": {"method": "Perturbation theory in r²SCAN+rVV10 by our DFT code, on a shifted 2×2×2 mesh, with the ions' part from the harmonic modes at Γ. One soft mode can dominate that part in a cell.", "known_error": "These weren't themselves checked against measurements. In 356 oxide cells both constants were a median 2% above those of a method in VASP, whose static constant erred by about 25% against measured oxides. That one was 1.6 to 1.8 times too high for five of nine films with much La or Zr, and only 0.4 to 0.6 of the four highest measured constants, those of Nb₂O₅, SrTa₂O₆, LaLuO₃ and a bismuth borate.", "electronic_dielectric_constant": 4.43, "static_dielectric_constant": 20.7, "mean_born_charges_e": {"O": -2.52, "Si": 3.43, "Ta": 5.77, "Zr": 5.23}}, "run_times": ["r²SCAN+rVV10 relaxation, perturbation theory with a field and Allen–Feldman sums in our DFT code (101 atoms): 532 s on 16 vCPUs (AMD EPYC)."]}